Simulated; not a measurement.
{"formula": "SrNi6Si4", "space_group": "P-6m2", "property": "optical response and colour of a metal", "method": {"name": "r²SCAN", "program": "dft", "known_error": "In our tests on 21 metals, its reflectance near 633 nm missed the measured one by 4 percentage points in the median, but by 19 to 28 in copper, TiN and AuAl₂, and in an earlier test by 38 in VN."}, "notes": ["The spectrum is that of independent particles, without local fields or spin–orbit coupling. The free electrons' damping isn't calculated, but taken as 0.1 eV. The transitions between bands are smeared by 0.1 eV, and their lifetimes, which would smooth peaks and dips, are left out.", "A reflectance is a flat surface's at normal incidence, and the colour is that of its mirror reflection in daylight. They and ε are means over polarisations. The film is free-standing and has that mean ε, and the sunlight is AM1.5G. The sphere is far smaller than the wavelength, and a value for a range is a mean over photon energy.", "The lowest plasmon is taken as the first energy at which ε₁ rises through zero with an ε₂ under 2, or under 5 if that zero is sharp. The strongest peak of energy loss can lie far higher. Over 8 eV ε₁ often grazes zero, so the plasmon can be many eV wide, and another zero could have counted. Its energy hasn't been tested against measurement."], "values": {"unscreened_plasma_energy_of_free_electrons_eV": 3.37, "least_unscreened_plasma_energy_over_polarisations_eV": 2.71, "polarisation_of_plasmon_and_onset": "along c", "lowest_plasmon_eV": 16.84, "interband_onset_eV": null, "reflectance_percent": {"450 nm": 42, "550 nm": 52, "633 nm": 51, "650 nm": 51}, "permittivity_at_633_nm": {"ε1": -0.38, "ε2": 17}, "interband_ε2": {"0.5 eV": 77, "0.75 eV": 62, "1 eV": 32, "1.25 eV": 19, "1.5 eV": 15, "2 eV": 16, "3 eV": 9.9, "5 eV": 8.8}, "plasmonic_quality_−ε1/ε2_at_633_nm": 0.02, "colour_CIELAB": {"L*": 77, "a*": -3, "b*": 8, "C*": 9}, "sunlight_absorbed_by_an_opaque_piece_percent": 43, "daylight_through_a_10_nm_film_percent": 29, "width_of_hyperbolic_range_eV": 0.0, "absorption_of_a_small_sphere_in_water_um2_per_um3": {"400 to 700 nm": 19, "700 to 1350 nm": 7.1}, "mean_interband_ε2_from_800_to_2500_nm": 38}, "structure": {"cell": {"a": 6.618, "c": 3.742}, "sites": [["Sr", "1a", 0, 0, 0], ["Ni", "3j", 0.5347, 0.4653, 0], ["Ni", "3k", 0.2076, 0.7924, 0.5], ["Si", "1c", "1/3", "2/3", 0], ["Si", "3k", 0.7984, 0.2016, 0.5]], "relaxed_in": "r²SCAN", "starting_structure": "a calculated one from the Alexandria database"}, "ground_state": {"method": "r²SCAN", "program": "dft", "energy_above_hull_meV_per_atom": 61, "magnetic_order": "none"}, "notes_on_the_results": {"notes": ["The free electrons' plasma energy is 3.37 eV (2.7 across c and 4.4 along c). The plasmon is given for light polarised along c, where the crystal conducts best. That polarisation's ε₁ first rises through zero at 1.83 eV, but with an ε₂ of 15 that is too damped to count as a plasmon. The lowest zero that is sharp, or has little loss, is the plasmon at 16.84 eV.", "For light polarised along c, the ε₂ of the transitions between bands is already over 1 at 0.3 eV, the lowest energy that is looked at, so no onset is given. A clear window, in which it stays under 1 just above the plasmon, is looked for only where the plasmon lies under 5 eV.", "At 633 nm, by axis, ε is −1.3 + 18i across c and 1.4 + 15i along c. Depending on the polarisation, it reflects 53% across c and 47% along c, a contrast of 6 points.", "The absorption of a small sphere of it in water has no strong, clear peak between 0.5 and 5 eV, but rises to 49 μm² per μm³ by 5 eV. The sphere's plasmon needs ε₁ near −3.5 and a small ε₂.", "From 6.22 eV to 6.78 eV, ε₁ is negative for one polarisation and positive for another, and that is the widest of several such stretches. But to count as hyperbolic it has to be larger in size than ε₂ in both, and no such range is 0.05 eV wide. Within that stretch it comes nearest at 6.64 eV, where ε is 0.31 + 6.4i across c and −1.4 + 5.9i along c."]}, "run_times": {"this_property": ["r²SCAN single point with independent-particle optics (11 atoms, 588 k-points, 150 bands, k·p interpolation between the k-points): 2.1 min on 4 vCPUs (AMD EPYC)."]}}